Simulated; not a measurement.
{"formula": "InAlSb2", "space_group": "P-4m2", "property": "surface energy and band edges", "of": {"face": "(1 1 2)", "termination": "InAlSb2, with InAlSb2 at 2.24 Å beneath it as cut"}, "method": {"name": "r²SCAN+rVV10 on a slab, with HSE06 for the band edges that are marked so", "program": "dft", "known_error": "In our tests on ten faces, ionisation energies were on average 0.4 eV off in HSE06 and 0.8 in r²SCAN, and up to 1.1 and 1.7 too low (MgO), and seven faces' affinities 0.3 and 0.4 eV off on average, and up to 0.9 and 1.2; the surface energy is untested."}, "notes": ["The cut breaks 3.5 Al–Sb (2.68 Å) and 3.5 In–Sb (2.81 Å) bonds per nm², for the two new faces together.", "The slab is bare and stoichiometric. A learned potential (PET-OMat) chose its cut and starting positions, from which r²SCAN+rVV10 relaxed it, with its middle held. A reconstruction may have been missed.", "The remaining notes are on the crystal's structure and ground state.", "Without spin–orbit coupling, a narrow gap in r²SCAN+rVV10 of a compound of Sb, Te, Hg or Tl can be too wide as well as too narrow.", "With spin–orbit coupling a gap in r²SCAN+rVV10 is usually too narrow, so it needn't be nearer the real one than the gap without."], "structure": {"cell": {"a": 4.476, "c": 6.34}, "sites": [["In", "1a", 0, 0, 0], ["Al", "1c", 0.5, 0.5, 0.5], ["Sb", "2g", 0, 0.5, 0.2669]], "relaxed_in": "r²SCAN+rVV10", "starting_structure": "a calculated one from the Materials Project", "slab": {"atoms": 40, "thickness_A": 22.4, "surface_cell": {"a": 6.33, "b": 8.96, "gamma": 90.0}}}, "values": {"surface_energy_J_per_m2": 0.64, "ionisation_energy_eV": 4.84, "electron_affinity_eV": 3.84, "ionisation_energy_hse06_eV": 4.97, "electron_affinity_hse06_eV": 3.7, "gap_at_face_eV": 1.0, "tensile_surface_stress_averaged_over_directions_N_per_m": 0.5, "outer_atoms_move_out_from_slab_middle_A": {"Sb": 0.29, "Al": -0.57, "In": -0.49}}, "ground_state": {"method": "r²SCAN+rVV10", "program": "dft", "energy_above_hull_meV_per_atom": 8, "magnetic_order": "none"}, "notes_on_the_results": {"notes": ["The values leave out spin–orbit coupling, which takes the crystal's gap from 1.00 to 0.78 eV, and can move both band edges.", "The remaining notes are on the crystal's structure and ground state.", "The crystal lies 8 meV per atom above another structure of this formula, one from Alexandria in space group I-42d."]}, "run_times": {"this_property": ["The learned potential PET-OMat, first guess at the structure, which DFT may not use (4 atoms): 8 s on 4 vCPUs (Intel Xeon).", "The learned potential PET-OMat, screening and relaxations of candidate slabs, 4 runs (at most 128 atoms): from 37 s (1 face) to 4.8 min (12 faces) on 16 vCPUs (AMD EPYC), summing to 7.2 min.", "r²SCAN+rVV10 single point, 8 runs: from 10 s (24 atoms, 25 k-points, cell with vacuum) to 94 s (48 atoms, 49 k-points, cell with vacuum) on 16 vCPUs (AMD EPYC), summing to 4.1 min.", "r²SCAN+rVV10 single point, 10 runs: from 6 s (4 atoms, 120 k-points) to 54 s (28 atoms, 20 k-points, cell with vacuum) on 4 vCPUs, summing to 3.4 min.", "r²SCAN+rVV10 relaxation in a fixed cell, 4 runs (cell with vacuum): from 11 s (16 atoms, 12 k-points, 4 steps) to 56 s (40 atoms, 12 k-points, 6 steps) on 16 vCPUs, summing to 1.9 min.", "r²SCAN+rVV10 relaxation in a fixed cell, 2 runs (cell with vacuum, 5 steps): 34 s (16 atoms, 9 k-points) and 91 s (28 atoms, 6 k-points) on 4 vCPUs (Intel Xeon 6975P-C).", "r²SCAN+rVV10 single point with band energies, 3 runs (cell with vacuum): from 18 s (24 atoms, 25 k-points, bands at 10 k-points) to 86 s (24 atoms, 35 k-points, bands at 26 k-points) on 16 vCPUs, summing to 2.8 min.", "r²SCAN+rVV10 single point with band energies, 2 runs (4 atoms, bands at 1 k-point): 5 s (108 k-points) and 6 s (64 k-points) on 4 vCPUs (AMD EPYC).", "HSE06 single point with band energies (4 atoms, 108 k-points, bands at 2 k-points): 19 s on 16 vCPUs (Intel Xeon).", "HSE06 single point, 3 runs (cell with vacuum): from 2.3 min (16 atoms, 9 k-points) to 14 min (28 atoms, 6 k-points) on 16 vCPUs (AMD EPYC), summing to 19 min.", "Together these used 9.8 vCPU-hours.", "These runs were for 4 cuts of its faces together."]}}